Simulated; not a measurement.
{"formula": "MgNiAs", "space_group": "R-3m", "property": "relaxed structure and formation energy", "method": {"name": "r²SCAN", "program": "dft", "known_error": "On compounds other than oxides and halides in our tests, it missed measured formation enthalpies by 0.06 eV per atom and volumes by 1.6% on average. Its competing phases and elements may have used any of our builds. Put on one zero, their energies agreed within 0.13 meV per atom in nine of ten, but about one magnetic run in fifty ended in another state."}, "notes": ["A learned potential took the relaxation's first steps, and DFT finished it. No distortion of lower symmetry was looked for, except any that an order of spins or orbitals brings, so the crystal may be unstable against one.", "The hull is built from a list of measured and predicted phases of these elements, in the same method. Most of those were relaxed by a learned potential and then loosely by DFT, which in a few left the potential's cell as it was.", "In our tests the cohesive energies of 22 transition metals missed by 0.4 eV per atom on average, and a compound carries its elements' errors in proportion.", "The states at the Fermi level are averaged over about 0.1 eV.", "A label such as As1 counts that element's sites, in the structure's order.", "The formation energy is relative to hcp Mg, ferromagnetic fcc Ni and black As (not its usual form)."], "structure": {"cell": {"a": 4.052, "c": 19.646}, "sites": [["Mg", "6c", 0, 0, 0.2288], ["Ni", "6c", 0, 0, 0.3629], ["As", "3a", 0, 0, 0], ["As", "3b", 0, 0, 0.5]], "relaxed_in": "r²SCAN", "before_relaxation": {"source": "a calculated one from the Alexandria database", "space_group": "R-3m", "cell": {"a": 4.1, "c": 19.726}, "sites": [["Mg", "6c", 0, 0, 0.2291], ["Ni", "6c", 0, 0, 0.364], ["As", "3a", 0, 0, 0], ["As", "3b", 0, 0, 0.5]]}}, "values": {"formation_energy_eV_per_atom": -0.495, "energy_above_hull_meV_per_atom": 31, "cohesive_energy_eV_per_atom": 3.57, "band_gap_eV": 0.0, "states_at_fermi_level_per_eV_per_atom": 0.44, "unenhanced_sommerfeld_coefficient_mJ_per_K2_per_mol_of_atoms": 1.04, "density_g_per_cm3": 5.63, "volume_Å3_per_atom": 15.52, "magnetic_order": "none", "dimensions_of_bonding": 3, "is_polar": false, "nearest_neighbours_Å": {"Ni–As": 2.41, "Mg–Ni": 2.63, "Mg–As": 2.64}, "neighbours": {"Mg": "4 Ni (1 at 2.63 and 3 at 2.76 Å) and 6 As (3 at 2.64 and 3 at 3.11 Å) [MgAs₆ octahedron, uneven bonds, angles 81 to 100°]", "Ni": "4 As (3 at 2.41 and 1 at 2.69 Å), 3 Ni at 2.61 Å and 4 Mg (1 at 2.63 and 3 at 2.76 Å) [NiAs₄ tetrahedron, uneven bonds, angles 104 to 114°]", "As1": "6 Ni at 2.41 Å and 6 Mg at 3.11 Å", "As2": "6 Mg at 2.64 Å and 2 Ni at 2.69 Å"}, "shortest_distances_of_other_pairs_Å": {"Mg–Mg": 3.38}, "lowest_mixture_of_other_formulas": [{"formula": "Mg3As2", "space_group": "Ia-3", "share_of_atoms": 0.556, "formation_energy_eV_per_atom": -0.794, "structure_is_from": "the Materials Project"}, {"formula": "Ni12As5", "space_group": "I4/m", "share_of_atoms": 0.378, "formation_energy_eV_per_atom": -0.224, "structure_is_by_analogy": true}, {"formula": "Ni", "share_of_atoms": 0.067}], "energy_above_that_mixture_meV_per_atom": 31}, "notes_on_the_results": {"notes": ["Through its 6 As, Mg shares faces with 4 Ni, edges with 12 Mg, and corners with 6 Mg (Mg–As–Mg 180°) and 12 Ni. Through its 4 As, Ni shares faces with 4 Mg, edges with 3 Ni, and corners with 12 Mg and 10 Ni (Ni–As–Ni 114 to 180°).", "Another structure of this formula, one from OQMD in space group P4/nmm, lies 20 meV per atom below the crystal. That structure has a formation energy of −0.515 eV per atom and 15.4 Å³ per atom, and is listed with 6 atoms in its primitive cell. On its own mesh of k-points, that structure's gap is zero in r²SCAN.", "No lower state came from starting with parallel or opposed spins. The first, coarse run had moments, which died in the relaxation."]}, "run_times": {"relaxation_and_ground_state": ["The learned potential PET-OMat, first guess at the structure, which DFT may not use (6 atoms): 10 s on 4 vCPUs (AMD EPYC).", "r²SCAN single point, 9 runs: from 5 s (6 atoms, 108 k-points, spin-polarised) to 14 s (6 atoms, 392 k-points, spin-polarised, light settings) on 4 vCPUs, summing to 76 s.", "r²SCAN single point, 2 runs (12 atoms, 196 k-points, spin-polarised, light settings): 9 s each on 16 vCPUs (AMD EPYC).", "r²SCAN relaxation, 2 runs (6 atoms, 500 k-points, spin-polarised, 6 steps): 10 s each on 16 vCPUs.", "r²SCAN single point with band energies (6 atoms, 500 k-points, bands at 213 k-points): 9 s on 4 vCPUs (AMD EPYC).", "Together these used 16 vCPU-minutes."]}}